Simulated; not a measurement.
{"formula": "Nb6GeSb", "space_group": "Pm-3", "property": "plasma frequency and Fermi velocity", "method": {"name": "r²SCAN", "program": "The DFT code and BoltzTraP2 26.3.1", "known_error": "In our tests on 28 metals, its plasma frequencies missed the measured ones by 13% in the median and were mostly too high, most of all in the magnets Fe and FeSn, at 1.7 and 2.6 times the measured."}, "notes": ["BoltzTraP2 interpolated the bands from 589 irreducible k-points. The sums over the Fermi surface are at 300 K, without spin–orbit coupling. The plasma frequency is Drude's, unscreened. All electrons are taken to have one mean free path λ, which isn't calculated. Correlations that make electrons heavier are left out."], "values": {"plasma_frequency_eV": 2.97, "rms_fermi_velocity_1e5_m_per_s": 2.04, "resistivity_times_mean_free_path_1e-16_ohm_m2": 13.8}, "structure": {"cell": {"a": 5.217}, "sites": [["Nb", "6f", 0.2469, 0, 0.5], ["Ge", "1a", 0, 0, 0], ["Sb", "1b", 0.5, 0.5, 0.5]], "relaxed_in": "r²SCAN", "starting_structure": "a calculated one, made by putting other elements into a structure from the Materials Project or the Crystallography Open Database and relaxing it with the learned potential PET-OMat"}, "ground_state": {"method": "r²SCAN", "program": "dft", "energy_above_hull_meV_per_atom": 40, "magnetic_order": "none"}, "notes_on_the_results": {"notes": ["On their own k-mesh, these sums have 1.44 states per eV and atom at the Fermi level."]}, "run_times": {"this_property": ["r²SCAN single point with band energies, 2 runs (8 atoms, 432 k-points): 12 s (bands at 38 k-points) and 14 s (bands at 90 k-points) on 4 vCPUs (AMD EPYC).", "r²SCAN single point with band energies, 5 runs (8 atoms, 432 k-points): from 7 s (bands at 226 k-points) to 14 s (bands at 320 k-points) on 16 vCPUs (AMD EPYC), summing to 58 s.", "BoltzTraP2, band interpolation and Boltzmann transport, 4 runs (8 atoms, 10 bands): from 4 s (38 irreducible k-points) to 7 s (589 irreducible k-points) on 4 vCPUs (AMD EPYC), summing to 19 s.", "Together these used 18 vCPU-minutes."]}}